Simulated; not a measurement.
{"formula": "Sr2Cu2Ga3", "space_group": "C2/m", "property": "plasma frequency and Fermi velocity", "method": {"name": "r²SCAN", "program": "The DFT code and BoltzTraP2 26.3.1", "known_error": "In our tests on 28 metals, its plasma frequencies missed the measured ones by 13% in the median and were mostly too high, most of all in the magnets Fe and FeSn, at 1.7 and 2.6 times the measured."}, "notes": ["BoltzTraP2 interpolated the bands from 2944 irreducible k-points. The sums over the Fermi surface are at 300 K, without spin–orbit coupling. The plasma frequency is Drude's, unscreened. All electrons are taken to have one mean free path λ, which isn't calculated. Correlations that make electrons heavier are left out."], "structure": {"cell": {"a": 11.331, "b": 4.134, "c": 7.559, "beta": 123.68}, "sites": [["Sr", "4i", 0.3671, 0, 0.2408], ["Cu", "4i", 0.3766, 0, 0.8036], ["Ga", "2a", 0, 0, 0], ["Ga", "4i", 0.1533, 0, 0.4378]], "relaxed_in": "r²SCAN", "starting_structure": "a calculated one from the Alexandria database"}, "values": {"plasma_frequency_eV": 4.31, "rms_fermi_velocity_1e5_m_per_s": 6.23, "resistivity_times_mean_free_path_1e-16_ohm_m2": 18.1, "lowest_plasma_frequency_eV": 3.56, "highest_plasma_frequency_eV": 4.89, "resistivity_times_mean_free_path_along_best_axis_1e-16_ohm_m2": 14.6, "resistivity_times_mean_free_path_along_worst_axis_1e-16_ohm_m2": 25.4}, "ground_state": {"method": "r²SCAN", "program": "dft", "energy_above_hull_meV_per_atom": 97, "magnetic_order": "none"}, "notes_on_the_results": {"notes": ["The plasma frequency is 4.89 eV along b, 4.37 at 16° from [101] and 3.56 at 11° from [10−1], with a root mean square of 4.31. On their own k-mesh, these sums have 0.39 states per eV and atom at the Fermi level.", "The resistivity times λ is 14.6 × 10⁻¹⁶ Ω m² along b, 17.3 at 19° from [101] and 25.4 at 8° from [10−1], with a harmonic mean of 18.1."]}, "run_times": {"this_property": ["r²SCAN single point with band energies, 8 runs (7 atoms, 300 k-points): from 6 s (bands at 137 k-points) to 31 s (bands at 1,472 k-points) on 16 vCPUs (AMD EPYC), summing to 2.2 min.", "BoltzTraP2, band interpolation and Boltzmann transport, 4 runs (7 atoms, 4 bands): from 9 s (137 irreducible k-points) to 56 s (2,944 irreducible k-points) on 4 vCPUs (AMD EPYC), summing to 92 s.", "Together these used 42 vCPU-minutes."]}}